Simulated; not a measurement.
{"formula": "C17H10BrNO3", "space_group": "P-1", "property": "relaxed structure and formation energy", "method": {"name": "r²SCAN+rVV10", "program": "dft", "known_error": "On molecular and organic crystals with hydrogen in our tests, none with a Hubbard U, it put 14 formation energies 0.1 eV per atom below their measured enthalpies, and made volumes 5% too small, on average. Its competing phases and elements may have used any of our builds. Put on one zero, their energies agreed within 0.13 meV per atom in nine of ten, but about one magnetic run in fifty ended in another state."}, "notes": ["The hull is built from a list of measured and predicted phases of these elements, in the same method. Most of those were relaxed by a learned potential and then loosely by DFT, which in a few left the potential's cell as it was.", "The formation energy leaves out zero-point energy, which matters with so much hydrogen.", "The cohesive energy is relative to free atoms, and not to free molecules.", "An organic compound can lie far above the hull and still keep, since its bonds change only over high barriers.", "The groups are judged by their atoms' distances, and leave out bonds to metals.", "A label such as C1 counts that element's sites, in the structure's order.", "The formation energy is relative to graphite, H₂ molecules, O₂ molecules, N₂ molecules and solid Br₂.", "Our list of phases has no other structure of this formula, so none was compared.", "In a crystal of molecules, the gap in r²SCAN+rVV10 was typically 35 to 45% narrower than by G₀W₀ in our tests."], "values": {"formation_energy_eV_per_atom": -0.093, "energy_above_hull_meV_per_atom": 320, "cohesive_energy_eV_per_atom": 5.38, "band_gap_eV": 2.36, "gap_is_direct": false, "least_direct_gap_eV": 2.43, "density_g_per_cm3": 1.82, "volume_Å3_per_atom": 10.16, "magnetic_order": "none", "covalent_groups_of_non_metals_per_formula_unit": {"C17H10BrNO3": 1}, "dimensions_of_bonding": 0, "is_polar": false, "nearest_neighbours_Å": {"C–H": 1.08, "C–O": 1.22, "C–N": 1.33, "C–C": 1.36, "C–Br": 1.91}, "neighbours": {"C1": "2 C at 1.39 and 1.40 Å (121° apart) and 1 Br at 1.91 Å", "C2, C7, C8, C11, C12, C13 and C14": "1 H at 1.08 Å and 2 C at 1.36 to 1.42 Å (C–C–C 117 to 121°)", "C3": "1 H at 1.08 Å, 1 N at 1.34 Å and 1 C at 1.38 Å (N–C–C 123°)", "C4, C15 and C17": "1 O at 1.22 to 1.36 Å and 2 C at 1.36 to 1.49 Å", "C5, C9 and C10": "3 C at 1.40 to 1.49 Å", "C6": "1 N at 1.33 Å and 2 C at 1.42 and 1.49 Å", "C16": "2 H at 1.09 Å (112° apart) and 2 O at 1.43 Å (O–C–O 107°)", "H1, H2, H3, H4, H5, H6, H7, H8, H9 and H10": "1 C at 1.08 to 1.09 Å", "O1": "1 C at 1.22 Å", "O2 and O3": "2 C at 1.36 to 1.43 Å (106° apart)", "N": "2 C at 1.33 and 1.34 Å (119° apart)", "Br": "1 C at 1.91 Å"}, "lowest_mixture_of_other_formulas": [{"formula": "C", "share_of_atoms": 0.531}, {"formula": "H2O", "space_group": "R-3", "share_of_atoms": 0.281, "formation_energy_eV_per_atom": -1.067, "structure_is_from": "the Materials Project"}, {"formula": "NH4Br", "space_group": "P-43m", "share_of_atoms": 0.188, "formation_energy_eV_per_atom": -0.6, "structure_is_from": "the Materials Project"}], "energy_above_that_mixture_meV_per_atom": 320}, "structure": {"cell": {"a": 7.357, "b": 7.705, "c": 11.877, "alpha": 97.73, "beta": 93.63, "gamma": 101.77}, "sites": [["C", "2i", -0.0015, 0.2679, 0.1046], ["C", "2i", 0.0154, 0.2515, 0.9883], ["C", "2i", 0.0957, 0.7901, 0.3581], ["C", "2i", 0.1255, 0.2457, 0.3063], ["C", "2i", 0.1258, 0.2176, 0.1794], ["C", "2i", 0.1613, 0.0963, 0.3665], ["C", "2i", 0.1662, 0.191, 0.945], ["C", "2i", 0.1813, 0.8007, 0.4661], ["C", "2i", 0.2529, 0.1259, 0.4786], ["C", "2i", 0.2649, 0.9689, 0.5288], ["C", "2i", 0.2743, 0.1539, 0.1333], ["C", "2i", 0.2973, 0.1443, 0.0179], ["C", "2i", 0.3343, 0.2992, 0.5396], ["C", "2i", 0.3582, 0.9833, 0.6392], ["C", "2i", 0.4221, 0.3059, 0.6449], ["C", "2i", 0.4039, 0.6091, 0.1877], ["C", "2i", 0.435, 0.1513, 0.6936], ["H", "2i", 0.0287, 0.6607, 0.3099], ["H", "2i", 0.0899, 0.7176, 0.069], ["H", "2i", 0.1748, 0.1758, 0.8536], ["H", "2i", 0.1818, 0.6795, 0.5028], ["H", "2i", 0.2535, 0.5796, 0.1943], ["H", "2i", 0.324, 0.4191, 0.5042], ["H", "2i", 0.3729, 0.1127, 0.1901], ["H", "2i", 0.3652, 0.864, 0.6766], ["H", "2i", 0.4152, 0.0981, 0.9841], ["H", "2i", 0.4402, 0.5474, 0.1064], ["O", "2i", 0.0979, 0.3851, 0.3571], ["O", "2i", 0.4713, 0.7994, 0.201], ["O", "2i", 0.4944, 0.546, 0.2796], ["N", "2i", 0.0892, 0.9347, 0.3078], ["Br", "2i", 0.2133, 0.6497, 0.8434]], "relaxed_in": "r²SCAN+rVV10", "before_relaxation": {"source": "a measured one from the Crystallography Open Database", "space_group": "P-1", "cell": {"a": 7.615, "b": 7.813, "c": 12.045, "alpha": 98.34, "beta": 94.98, "gamma": 100.26}, "sites": [["C", "2i", 0.0004, 0.2668, 0.1066], ["C", "2i", 0.0171, 0.2501, 0.9921], ["C", "2i", 0.0975, 0.7978, 0.3574], ["C", "2i", 0.1251, 0.2482, 0.3073], ["C", "2i", 0.1279, 0.2207, 0.1816], ["C", "2i", 0.1596, 0.0985, 0.367], ["C", "2i", 0.1625, 0.1914, 0.9513], ["C", "2i", 0.1816, 0.8074, 0.463], ["C", "2i", 0.2512, 0.1262, 0.4773], ["C", "2i", 0.2642, 0.9726, 0.5269], ["C", "2i", 0.2726, 0.1592, 0.1371], ["C", "2i", 0.2927, 0.1483, 0.0236], ["C", "2i", 0.3317, 0.2975, 0.5398], ["C", "2i", 0.3554, 0.9857, 0.6363], ["C", "2i", 0.4177, 0.302, 0.6432], ["C", "2i", 0.4206, 0.6147, 0.1878], ["C", "2i", 0.4304, 0.1499, 0.6915], ["H", "2i", 0.0441, 0.6871, 0.3174], ["H", "2i", 0.0701, 0.7214, 0.0571], ["H", "2i", 0.1734, 0.1807, 0.8744], ["H", "2i", 0.1847, 0.7048, 0.4932], ["H", "2i", 0.2906, 0.584, 0.1816], ["H", "2i", 0.3249, 0.4001, 0.5104], ["H", "2i", 0.3574, 0.1248, 0.185], ["H", "2i", 0.3636, 0.8861, 0.6689], ["H", "2i", 0.3929, 0.1123, 0.9961], ["H", "2i", 0.4595, 0.5611, 0.1187], ["O", "2i", 0.0942, 0.3829, 0.3581], ["O", "2i", 0.4771, 0.8023, 0.2034], ["O", "2i", 0.4965, 0.5514, 0.2811], ["N", "2i", 0.0871, 0.9413, 0.307], ["Br", "2i", 0.2068, 0.6552, 0.8435]]}}, "measured": ["Measured at 298 K: a = 7.615 Å, b = 7.813 Å, c = 12.045 Å, α = 98.34°, β = 94.98° and γ = 100.26° (Achiwawanich et al., Acta Crystallographica E, 2011; COD 2228684). The relaxed volume is 6.2% smaller. In the measured cell, the relaxed fractional coordinates put every atom but H within 0.13 Å of its measured place, and every H within 0.34 Å. A measured place of H is often rough, above all where it was found with X-rays, which hardly see H and put it too near the atom that it is bonded to."], "notes_on_the_results": {"notes": ["DFT reaches this structure both by itself and after a learned potential has taken the relaxation's first steps. No distortion of lower symmetry was looked for, except any that an order of spins or orbitals brings, so the crystal may be unstable against one.", "Its volume ends 6% smaller than in the measured structure from which it began. The calculation leaves out thermal and zero-point expansion.", "The strongest bonds, judged by their lengths, form separate C₁₇H₁₀O₃NBr groups, and the shortest contact between those is H–H at 2.20 Å. Between atoms other than H it is C–O at 3.12 Å.", "No moments survive from a start with parallel spins.", "The band gap is indirect, from the zone-boundary point k = (0, 0.5, −0.5) to the zone-boundary point k = (0.5, −0.5, 0). The least direct gap lies at a point near k = (0.11, −0.49, 0.37). Here k is in the reciprocal axes of the conventional cell."]}, "run_times": {"relaxation_and_ground_state": ["The learned potential PET-MAD, first guess at the structure, which DFT may not use (64 atoms): 47 s on 4 vCPUs (AMD EPYC).", "r²SCAN+rVV10 single point, 2 runs (64 atoms, 18 k-points, spin-polarised): 10 to 20 s each on 16 vCPUs.", "r²SCAN+rVV10 relaxation, 4 runs (64 atoms): from 9 s (18 k-points, 2 steps) to 1.7 min (12 k-points, 12 steps) on 16 vCPUs (AMD EPYC), summing to 3.8 min.", "r²SCAN+rVV10 single point with band energies, 3 runs (64 atoms, 18 k-points): from 11 s (bands at 15 k-points) to 42 s (bands at 94 k-points) on 16 vCPUs, summing to 72 s.", "Together these used 90 vCPU-minutes."]}}